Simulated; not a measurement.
{"formula": "Ba2Mg3In4Al", "space_group": "P-4m2", "property": "optical response and colour of a metal", "method": {"name": "r²SCAN", "program": "dft", "known_error": "In our tests on 21 metals, its reflectance near 633 nm missed the measured one by 4 percentage points in the median, but by 19 to 28 in copper, TiN and AuAl₂, and in an earlier test by 38 in VN."}, "notes": ["The spectrum is that of independent particles, without local fields or spin–orbit coupling. The free electrons' damping isn't calculated, but taken as 0.1 eV. The transitions between bands are smeared by 0.1 eV, and their lifetimes, which would smooth peaks and dips, are left out.", "A reflectance is a flat surface's at normal incidence, and the colour is that of its mirror reflection in daylight. They and ε are means over polarisations. The film is free-standing and has that mean ε, and the sunlight is AM1.5G. The sphere is far smaller than the wavelength, and a value for a range is a mean over photon energy. The dip is the lowest clear local minimum from 390 to 750 nm, and its place is only rough.", "The lowest plasmon is taken as the first energy at which ε₁ rises through zero with an ε₂ under 2, or under 5 if that zero is sharp. The strongest peak of energy loss can lie far higher. Over 8 eV ε₁ often grazes zero, so the plasmon can be many eV wide, and another zero could have counted. Its energy hasn't been tested against measurement."], "structure": {"cell": {"a": 4.791, "c": 12.495}, "sites": [["Ba", "2g", 0, 0.5, 0.2427], ["Mg", "1a", 0, 0, 0], ["Mg", "2g", 0, 0.5, 0.6379], ["In", "1c", 0.5, 0.5, 0.5], ["In", "1d", 0, 0, 0.5], ["In", "2g", 0, 0.5, 0.8691], ["Al", "1b", 0.5, 0.5, 0]], "relaxed_in": "r²SCAN", "starting_structure": "a calculated one from the Alexandria database"}, "values": {"unscreened_plasma_energy_of_free_electrons_eV": 4.16, "least_unscreened_plasma_energy_over_polarisations_eV": 2.43, "polarisation_of_plasmon_and_onset": "across c", "lowest_plasmon_eV": 10.49, "interband_onset_eV": null, "reflectance_percent": {"450 nm": 60, "550 nm": 55, "633 nm": 51, "650 nm": 50}, "permittivity_at_633_nm": {"ε1": 3.2, "ε2": 19}, "dip_in_reflectance": {"wavelength_nm": 690, "reflectance_percent": 49}, "interband_ε2": {"0.5 eV": 50, "0.75 eV": 24, "1 eV": 25, "1.25 eV": 16, "1.5 eV": 16, "2 eV": 19, "3 eV": 13, "5 eV": 3.3}, "colour_CIELAB": {"L*": 79, "a*": -2, "b*": -5, "C*": 5}, "sunlight_absorbed_by_an_opaque_piece_percent": 41, "daylight_through_a_10_nm_film_percent": 21, "width_of_hyperbolic_range_eV": 0.0, "absorption_of_a_small_sphere_in_water_um2_per_um3": {"400 to 700 nm": 14, "700 to 1350 nm": 7.1}, "mean_interband_ε2_from_800_to_2500_nm": 24}, "ground_state": {"method": "r²SCAN", "program": "dft", "energy_above_hull_meV_per_atom": 43, "magnetic_order": "none"}, "notes_on_the_results": {"notes": ["The free electrons' plasma energy is 4.16 eV (4.8 across c and 2.4 along c). The plasmon is given for light polarised across c, where the crystal conducts best. That polarisation's ε₁ first rises through zero at 1.73 eV, but with an ε₂ of 16 that is too damped to count as a plasmon. The lowest zero that is sharp, or has little loss, is the plasmon at 10.49 eV.", "Up to 8 eV, the mean ε₂ of the transitions between bands has a local peak of 21 at 2.3 eV. For light polarised across c, the ε₂ of the transitions between bands is already over 1 at 0.3 eV, the lowest energy that is looked at, so no onset is given. A clear window, in which it stays under 1 just above the plasmon, is looked for only where the plasmon lies under 5 eV.", "The absorption of a small sphere of it in water has no strong, clear peak between 0.5 and 5 eV, but rises to 143 μm² per μm³ by 5 eV. The sphere's plasmon needs ε₁ near −3.5 and a small ε₂.", "From 1.08 eV to 1.73 eV, ε₁ is negative for one polarisation and positive for another, and that is the widest of several such stretches. But to count as hyperbolic it has to be larger in size than ε₂ in both, and no such range is 0.05 eV wide. Within that stretch it comes nearest at 1.34 eV, where ε is −7.7 + 17i across c and 7.0 + 16i along c."]}, "run_times": {"this_property": ["r²SCAN single point with independent-particle optics (10 atoms, 200 k-points, 142 bands, k·p interpolation between the k-points): 91 s on 4 vCPUs (AMD EPYC)."]}}